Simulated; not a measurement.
{"formula": "Sc2ZrAl", "space_group": "I-4m2", "property": "plasma frequency and Fermi velocity", "method": {"name": "r²SCAN", "program": "The DFT code and BoltzTraP2 26.3.1", "known_error": "In our tests on 28 metals, its plasma frequencies missed the measured ones by 13% in the median and were mostly too high, most of all in the magnets Fe and FeSn, at 1.7 and 2.6 times the measured."}, "notes": ["BoltzTraP2 interpolated the bands from 907 irreducible k-points. The sums over the Fermi surface are at 300 K, without spin–orbit coupling. The plasma frequency is Drude's, unscreened. All electrons are taken to have one mean free path λ, which isn't calculated. Correlations that make electrons heavier are left out.", "These are the figures of the magnetic order that is given, and can change much with that order.", "The remaining notes are on the crystal's structure and ground state.", "r²SCAN can give a metal moments that are too large, or that the real one lacks, and can choose the wrong order."], "caution": "The crystal's structure or ground state is in some doubt; see the notes after the results.", "values": {"plasma_frequency_eV": 2.01, "rms_fermi_velocity_1e5_m_per_s": 2.43, "resistivity_times_mean_free_path_1e-16_ohm_m2": 31.7, "lowest_plasma_frequency_eV": 1.96, "highest_plasma_frequency_eV": 2.1, "resistivity_times_mean_free_path_along_best_axis_1e-16_ohm_m2": 31.3, "resistivity_times_mean_free_path_along_worst_axis_1e-16_ohm_m2": 31.9}, "structure": {"cell": {"a": 4.328, "c": 9.206}, "sites": [["Sc", "2a", 0, 0, 0], ["Sc", "2c", 0, 0.5, 0.25], ["Zr", "2b", 0, 0, 0.5], ["Al", "2d", 0, 0.5, 0.75]], "relaxed_in": "r²SCAN", "starting_structure": "a calculated one from the Alexandria database"}, "ground_state": {"method": "r²SCAN", "program": "dft", "energy_above_hull_meV_per_atom": 66, "magnetic_order": "antiferromagnetic"}, "notes_on_the_results": {"notes": ["The plasma frequency is 1.96 eV in the ab plane and 2.10 along c, with a root mean square of 2.01. On their own k-mesh, these sums have 0.56 states per eV and atom at the Fermi level.", "The resistivity times λ is 31.9 × 10⁻¹⁶ Ω m² in the ab plane and 31.3 along c, with a harmonic mean of 31.7.", "The remaining notes are on the crystal's structure and ground state.", "In its magnetic order, a distortion strains the crystal by up to 0.5% and shifts atoms by up to 0.01 Å, which is averaged out in the structure that is given."]}, "run_times": {"this_property": ["r²SCAN single point with band energies, 5 runs (8 atoms, 1,600 k-points, spin-polarised): from 43 s (bands at 320 k-points) to 2.4 min (bands at 907 k-points) on 16 vCPUs, summing to 7.1 min.", "BoltzTraP2, band interpolation and Boltzmann transport, 3 runs (8 atoms, 12 bands): from 4 s (352 irreducible k-points) to 6 s (907 irreducible k-points) on 4 vCPUs (AMD EPYC), summing to 15 s.", "Together these used 1.9 vCPU-hours."]}}